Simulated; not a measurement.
{"formula": "Ba3Dy2P4S16", "space_group": "Pbcn", "property": "relaxed structure and ground state", "method": {"name": "revPBE+D3", "program": "our DFT code", "in_general": "The crystal is relaxed with density functional theory in our DFT code, a plane-wave PAW code, using revPBE+D3, with spin. That is revPBE, a GGA functional, with the D3(BJ) correction for dispersion forces. DFT starts from a learned potential's guess (PET-MAD or PET-OMat) where that lies near the starting structure, and from the starting structure too where the guess goes far. A few collinear magnetic orders are tried wherever a moment survives, and the relaxation keeps the starting symmetry unless such an order lowers it. All this is at 0 K, for perfectly ordered crystals, without zero-point energy, spin–orbit coupling or a Hubbard U.", "caveats": ["Holding 4f in the core can leave false steps in formation energy against La and Lu, which keep it in the valence. We haven't measured them in revPBE+D3. A frozen 4f shell overstates the lanthanides' contraction. In our r²SCAN tests against measured cells, insulators' volumes were typically 2% too large with Pr or Nd and 1 to 2% too small with Dy to Tm, against 0.5% too large with Y, La or Lu.", "Our PAW files hold the 4f electrons of Dy in the core, as those of a trivalent ion, so its 4f moments and levels are left out unless a method treats that shell by name."]}, "notes": ["Dy is calculated as trivalent, with its 4f electrons held in the core, so their moment and levels are left out. Its PAW file is pslibrary's, regenerated by Quantum ESPRESSO 7.5's atomic code with an added f projector that was set by agreement with VASP.", "Holding 4f in the core can leave false steps in formation energy against La and Lu, which keep it in the valence. We haven't measured them in revPBE+D3. A frozen 4f shell overstates the lanthanides' contraction. In our r²SCAN tests against measured cells, insulators' volumes were typically 2% too large with Pr or Nd and 1 to 2% too small with Dy to Tm, against 0.5% too large with Y, La or Lu."], "values": {"volume_Å3_per_atom": 23.78, "density_g_per_cm3": 3.84, "formation_energy_eV_per_atom": -1.267, "band_gap_eV": 2.32, "least_direct_gap_eV": 2.32, "magnetic_order_without_4f_moments": "none"}, "structure": {"cell": {"a": 18.84, "b": 10.131, "c": 12.461}, "sites": [["Ba", "4c", 0, 0.1195, 0.25], ["Ba", "8d", 0.2283, 0.2147, 0.6165], ["Dy", "8d", 0.0741, 0.3705, 0.8882], ["P", "8d", 0.1029, 0.4949, 0.1399], ["P", "8d", 0.1306, 0.0565, 0.9545], ["S", "8d", 0.0139, 0.3861, 0.0994], ["S", "8d", 0.0295, 0.1168, 0.9168], ["S", "8d", 0.0691, 0.3153, 0.6688], ["S", "8d", 0.1463, 0.0657, 0.1192], ["S", "8d", 0.1497, 0.1266, 0.397], ["S", "8d", 0.1531, 0.4319, 0.2729], ["S", "8d", 0.1709, 0.495, 0.5133], ["S", "8d", 0.194, 0.2042, 0.8881]], "relaxed_in": "revPBE+D3", "starting_structure": "a measured one from the Crystallography Open Database", "before_relaxation": {"space_group": "Pbcn", "cell": {"a": 19.112, "b": 10.265, "c": 12.602}, "sites": [["Ba", "4c", 0, 0.1194, 0.25], ["Ba", "8d", 0.2277, 0.2107, 0.6114], ["Dy", "8d", 0.0734, 0.3718, 0.887], ["P", "8d", 0.1025, 0.495, 0.1398], ["P", "8d", 0.1312, 0.0615, 0.9513], ["S", "8d", 0.0157, 0.3867, 0.0996], ["S", "8d", 0.0315, 0.1185, 0.9146], ["S", "8d", 0.0692, 0.3189, 0.6683], ["S", "8d", 0.1469, 0.0691, 0.1131], ["S", "8d", 0.1502, 0.1175, 0.3944], ["S", "8d", 0.1525, 0.433, 0.2695], ["S", "8d", 0.1681, 0.4938, 0.514], ["S", "8d", 0.1925, 0.207, 0.8854]]}}, "measured": ["The calculation began from the structure of COD 4000670 (Klawitter et al., Chemistry of Materials, 2005, doi:10.1021/cm051860n)."], "notes_on_the_results": {"notes": ["Relaxed Ba₃Dy₂P₄S₁₆: space group Pbcn, 100 atoms in the primitive cell, 23.78 Å³ per atom, 3.84 g/cm³", "Neighbours: Ba1 has 8 S at 3.22 to 3.36 Å [distorted BaS₈ cube]. Ba2 has 9 S at 3.20 to 3.45 Å. Dy has 8 S at 2.73 to 2.98 Å. P1 and P2 have 4 S at 2.01 to 2.08 Å. S1 and S3 have 1 P at 2.06 to 2.07 Å, 2 Dy at 2.79 to 2.98 Å and 1 Ba at 3.24 to 3.30 Å. S2 and S6 have 1 P at 2.01 to 2.06 Å, 1 Dy at 2.73 to 2.88 Å and 1 Ba at 3.22 to 3.31 Å. S4 has 1 P at 2.08 Å and 3 Ba (1 at 3.23, 1 at 3.24 and 1 at 3.25 Å). S5 has 1 P at 2.02 Å and 2 Ba at 3.24 and 3.36 Å. S7 and S8 have 1 P at 2.03 to 2.08 Å, 1 Dy at 2.76 to 2.82 Å and 2 Ba at 3.20 to 3.45 Å. The shortest Ba–P distance is 3.79 Å.", "Formation energy: −1.267 eV per atom, from bcc Ba (space group Im-3m), hcp Dy (space group P6_3/mmc), black P (space group Cmce; measured enthalpies usually start from red P or else from white P, which lies higher) and orthorhombic S₈ (space group Fddd).", "Magnetism: no moments survive from a start with parallel spins. Dy's 4f moment is left out, since its 4f electrons are held in the core.", "Band gap (revPBE+D3): 2.32 eV, direct, at a point near k = (0, 0, 0.17). The conduction bands are as low at a point near k = (0.08, 0.17, 0.19), to within 0.01 eV. Here k is in the reciprocal axes of the conventional cell."]}, "run_times": {"this_calculation": ["The learned potential PET-OMat, first guess at the structure, which DFT may not use (100 atoms): 16 s on 4 vCPUs (AMD EPYC).", "Our DFT code, revPBE+D3 single point, 2 runs (100 atoms): 64 s (16 k-points) and 1.8 min (4 k-points, spin-polarised) on 16 vCPUs.", "Our DFT code, revPBE+D3 relaxation (100 atoms, 4 k-points, 10 steps): 4.7 min on 16 vCPUs (AMD EPYC).", "Our DFT code, revPBE+D3 single point with band energies, 2 runs (100 atoms, 4 k-points): 2.2 min (bands at 20 k-points) and 3.8 min (bands at 37 k-points) on 16 vCPUs (AMD EPYC).", "s-dftd3, D3 dispersion energies at several volumes (100 atoms): 1 s on 4 vCPUs (AMD EPYC).", "Together these used 3.6 vCPU-hours."]}}